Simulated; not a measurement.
{"formula": "YCuO2", "space_group": "R-3m", "property": "point defect", "of": {"defect": "interstitial H"}, "method": {"name": "r²SCAN supercell at one k-point, searched from several starting structures in PBEsol, corrected for its size, and set against HSE06's band edges", "program": "VASP 6.6.1, with our DFT code for the band edges and the permittivity, and pydefect 0.10.1 for the correction", "known_error": "Hydrogen's levels were 0.07 eV from measured ones on average in eight semiconductors, though in wide gaps it came out deep where a shallow state is also seen; formation energies were 0.5 eV off for Schottky and Frenkel pairs, nearly all in halides, and a like calculation of neutral oxygen vacancies was 0.8 eV off."}, "notes": ["Charges from +1 to −1 were calculated, in a supercell of 64 atoms whose images lie 9.9 Å apart. There, at one mean-value k-point, away from Γ, VASP relaxed eleven defect structures with PBEsol, and then, with r²SCAN, the best at each charge that the defect held. A relaxation stops, often at its first step in the second functional, once it is predicted to gain under 4 meV more in the first or 8 meV in the second, and that gain is counted. One that runs out of steps may have up to 50 meV left. The size correction (after Kumagai and Oba) uses a static permittivity of 7.7 to 11.7 by axis.", "H₂ and O₂ are taken as no richer than at 1000 K and 1 bar, and all else is at 0 K. Steam and hydrogen's other gaseous compounds are counted only as solids at 0 K, so in a crystal that hydrogen reduces easily the true formation energy is higher.", "Only its likeliest places were calculated, so a lower one may have been missed. Only the nearest neighbours are listed, so longer bonds may be left out. HSE06 often makes so wide a gap too narrow, by a few tenths of an eV or, in the widest, by over 2 eV, so levels may lie further from one edge or both than is given, and one just inside the true gap may be missed. The edges' error also passes into the formation energies of charged states, and of those with a shallow or localised carrier.", "The remaining notes are on the crystal's structure and ground state.", "r²SCAN binds monovalent Cu in oxides too weakly against divalent Cu and the metal, by about 0.1 eV for each Cu atom in our test against measurement. So it makes Cu₂O unstable against CuO and Cu, though the real one is stable.", "r²SCAN puts Cu's and Ag's filled d levels too high, so such a compound's gap is typically 0.8 to 1.5 eV too narrow, and can close."], "caution": "Some of these results are doubtful; see the notes after them.", "values": {"host_band_gap_eV": 3.92, "stable_charges": [1, 0, -1], "transition_levels": [{"charges": "+1/0", "above_valence_band_eV": 1.38, "below_conduction_band_eV": 2.53}, {"charges": "0/-1", "above_valence_band_eV": 2.29, "below_conduction_band_eV": 1.63}], "formation_energy_with_fermi_level_at_valence_band_top_eV": {"+1": 0.36, "0": 1.74, "-1": 4.03}, "formation_energy_with_fermi_level_in_mid_gap_eV": 1.74, "growth_for_these_energies": {"favours_the_defect": "most", "chemical_potentials_from_elements_at_0_K_eV": {"H": -1.01}, "in_equilibrium_with": ["the phases into which the crystal would decompose, in its place", "elemental Cu", "solid YO(OH) from the Materials Project"]}, "unpaired_electrons": {"+1": 0, "0": 1, "-1": 0}, "capture_of_a_carrier": {"charge_before": -1, "captures": "hole", "zero_phonon_line_eV": 2.28, "relaxation_energy_eV": 0.48, "mean_phonon_energy_meV": 64, "huang_rhys_factor": 7.6, "classical_barrier_to_nonradiative_capture_eV": 1.67, "emission_peak_if_radiative_eV": 1.8, "emission_width_at_300_K_eV": 0.45}}, "structure": {"cell": {"a": 3.533, "c": 17}, "sites": [["Y", "3a", 0, 0, 0], ["Cu", "3b", 0, 0, 0.5], ["O", "6c", 0, 0, 0.3936]], "relaxed_in": "r²SCAN", "starting_structure": "a calculated one from the Materials Project"}, "ground_state": {"method": "r²SCAN", "program": "our DFT code", "energy_above_hull_meV_per_atom": 21, "magnetic_order": "none"}, "notes_on_the_results": {"notes": ["Aligned by the mean electrostatic potential, HSE06's valence-band top lies 0.73 eV below r²SCAN's, and its conduction-band bottom 0.23 eV above r²SCAN's, whose gap is 2.95 eV with the supercell's settings. Unless it is said below, a deep level stays put while those edges move, so its depth changes by that edge's shift.", "At a charge of +1, it has 1 O at 1.00 Å. At a charge of 0, with one unpaired electron and 69% of the atoms' spin on three Cu, it has 3 Cu at 1.75 Å. At a charge of −1, it has 3 Cu at 1.74 to 1.78 Å and 1 Y at 2.34 Å.", "These energies put the crystal 21 meV per atom above its competing phases of other formulas, which is within the functional's error, so it is taken as level with them, which narrows the chemical potentials' range or fixes them. From H₂ gas at 1000 K and 1 bar, whatever else that would form, H⁺ costs 0.06 eV with the Fermi level at the valence-band top.", "At a charge of −1 the defect can capture a hole from the valence-band top, which frees 2.28 eV. The atoms then move, by 2.0 amu^½ Å in mass-weighted distance, and give 0.48 eV to phonons, so the emission peaks at 1.80 eV. Of that relaxation, 0.22 eV is the correction for the cell's size, mostly for the ions' polarisation beyond it. The motion and its forces are only those within the cell. By the forces that set off that motion, the phonons' mean energy is 64 meV, and so the Huang–Rhys factor is 7.6. That makes the band 0.41 eV wide at half its height in the cold, and 0.45 eV at 300 K. The two states' parabolas cross 1.7 eV up, which is the classical barrier to capture without light. Any error in HSE06's gap passes into these energies. Stiff modes rule the phonons' mean energy, so the Huang–Rhys factor is a lower bound. The hole is taken from its band's edge, though by this method it first traps itself in this crystal, by 0.17 eV, which would lower the zero-phonon line by as much. In our tests in GaN, this method's emission peaks were 0.15 to 0.9 eV too low.", "Another form of this crystal is 1 meV per atom lower, so this one may be unstable to a distortion that this supercell can't hold."]}, "run_times": {"this_property": ["Our DFT code, r²SCAN single point (4 atoms, 196 k-points): 4 s on 4 vCPUs (AMD EPYC).", "Our DFT code, HSE06 single point with band energies, 2 runs (4 atoms, 196 k-points): 15 s (bands at 1 k-point) and 17 s (bands at 3 k-points) on 16 vCPUs (AMD EPYC).", "Our DFT code, r²SCAN single point with band energies (4 atoms, 320 k-points, bands at 4 k-points): 4 s on 4 vCPUs (AMD EPYC).", "Our DFT code, r²SCAN DFPT Γ-point phonons, permittivity and Born charges with their ground state (4 atoms, 256 k-points, further k-points of its own for the field's response): 19 s on 4 vCPUs (AMD EPYC).", "pydefect, finite-size charge corrections, 12 runs: 3 s each on 4 vCPUs (AMD EPYC), summing to 36 s.", "Its runs, timed or not, include those on the perfect crystal, and any on an element, but not those behind its hull of competing phases."]}}